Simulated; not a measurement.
{"formula": "MgWO4", "space_group": "P2/c", "property": "the gap and the moments in a hybrid functional", "method": {"name": "a hybrid functional, starting from the crystal as relaxed in r²SCAN", "program": "dft", "settings": {"hybrid": "r2SCANh"}, "run_in": "r²SCANh", "as_run": ["The DFT code calculated the crystal as relaxed in r²SCAN, with no atom moved, in r²SCANh, which has 10% exact exchange at every range, with the rest of exchange and correlation from r²SCAN."], "in_general": "Bands and any moments are made self-consistent in the hybrid from the ground state's magnetic order, with atoms held and without spin–orbit coupling. The less a crystal screens, the more exact exchange it needs. In our tests against 125 nonmagnetic solids' measured gaps, HSE06 was mostly nearer where PBE0 gave under 5 eV, which averaged 0.5 too wide. PBE0 was nearer above. Beyond 6.5 eV both fell short. The DFT code gives the levels and the moments, and our own scripts find the band edges among them."}, "notes": ["The DFT code calculated the crystal as relaxed in r²SCAN, with no atom moved, in r²SCANh, which has 10% exact exchange at every range, with the rest of exchange and correlation from r²SCAN."], "values": {"band_gap_by_r²SCANh_in_eV": 4.64}, "structure": {"cell": {"a": 4.685, "b": 5.687, "c": 4.923, "beta": 90.5}, "sites": [["Mg", "2e", 0, 0.1712, 0.25], ["W", "2f", 0.5, 0.6827, 0.25], ["O", "4g", 0.243, 0.1229, 0.5995], ["O", "4g", 0.284, 0.3925, 0.0634]], "relaxed_in": "r²SCAN", "starting_structure": "a measured one from the Crystallography Open Database"}, "notes_on_the_results": {"notes": ["Band gap (r²SCANh): 4.64 eV, indirect, from a point near k = (0.31, 0, −0.3) to the zone-boundary point k = (0, 0.5, 0). The least direct gap is 4.70 eV, at the zone-boundary point k = (0, 0.5, 0). r²SCAN's own gap is 3.80 eV, from the zone-boundary point k = (0.5, 0, 0) to the zone-boundary point k = (0, 0.5, 0), and its least direct gap is 3.88 eV. Here k is in the reciprocal axes of the conventional cell."]}, "run_times": {"this_calculation": ["r²SCANh single point with band energies (12 atoms, 48 k-points, bands at 7 k-points): 31 s on 16 vCPUs (AMD EPYC)."]}}